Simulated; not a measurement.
{"formula": "MoB", "space_group": "Cmcm", "property": "surface energy and work function", "of": {"face": "(0 1 0)", "termination": "B, with Mo at 0.72 Å beneath it as cut"}, "method": {"name": "r²SCAN on a slab", "program": "dft", "known_error": "In our r²SCAN tests, work functions were 0.2 eV too low on average and up to 0.7 (37 faces of 16 crystals), and five elements' mean surface energies within 21% of measurement; compounds' are untested."}, "notes": ["The surface stress is rough: in our test on one face of a metal, it went from 0.8 to 1.9 N/m with the mesh and the thickness.", "The cut breaks 41.2 Mo–B (2.34 Å), 20.6 B–B (1.85 Å) and 20.6 Mo–Mo (2.90 Å) bonds per nm², for the two new faces together.", "The slab is bare and stoichiometric. A learned potential (PET-OMat) chose its cut and starting positions, from which r²SCAN relaxed it. A reconstruction may have been missed, and no other thickness was tried.", "The remaining notes are on the crystal's structure and ground state.", "A real form can lie above another if it is made at high pressure or temperature. DFT can also misrank two forms, as r²SCAN puts rutile above anatase, and hcp Co above bcc."], "values": {"surface_energy_J_per_m2": 2.8, "work_function_eV": 4.6, "tensile_surface_stress_averaged_over_directions_N_per_m": 3.5, "outer_atoms_move_out_from_slab_middle_A": {"B": -0.27}}, "structure": {"cell": {"a": 3.147, "b": 8.493, "c": 3.083}, "sites": [["Mo", "4c", 0, 0.1444, 0.25], ["B", "4c", 0, 0.4402, 0.25]], "relaxed_in": "r²SCAN", "starting_structure": "a calculated one from the Materials Project", "slab": {"atoms": 16, "thickness_A": 17.0, "surface_cell": {"a": 3.08, "b": 3.15, "gamma": 90.0}}}, "ground_state": {"method": "r²SCAN", "program": "dft", "energy_above_hull_meV_per_atom": 12, "magnetic_order": "none"}, "notes_on_the_results": {"notes": ["Another cut of this face gives 3.1 J/m².", "The remaining notes are on the crystal's structure and ground state.", "The crystal lies 12 meV per atom above another structure of this formula, a measured one (COD 9008953) in space group I4_1/amd."]}, "run_times": {"this_property": ["The learned potential PET-OMat, first guess at the structure, which DFT may not use (4 atoms): 8 s on 4 vCPUs (Intel Xeon).", "The learned potential PET-OMat, screening and relaxations of candidate slabs, 3 runs (at most 112 atoms): from 29 s (1 face) to 77 s (12 faces) on 16 vCPUs (AMD EPYC), summing to 2.3 min.", "r²SCAN relaxation in a fixed cell, 4 runs (cell with vacuum): from 13 s (16 atoms, 144 k-points, 5 steps) to 29 s (28 atoms, 72 k-points, 7 steps) on 16 vCPUs (AMD EPYC), summing to 72 s.", "r²SCAN single point, 4 runs (cell with vacuum): from 14 s (16 atoms, 324 k-points) to 31 s (28 atoms, 156 k-points) on 16 vCPUs (AMD EPYC), summing to 82 s.", "r²SCAN single point, 3 runs (4 atoms): from 16 s (7,128 k-points) to 28 s (4,836 k-points) on 4 vCPUs (AMD EPYC), summing to 63 s.", "Together these used 82 vCPU-minutes.", "These runs were for 4 cuts of its faces together."]}}